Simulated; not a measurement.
{"film": "amorphous Ga–Zn oxide (Ga:Zn = 1:1)", "defect": "two H in an oxygen vacancy", "method": "Plane-wave PAW DFT in VASP 6.6.1, with the potentials In_d, Ga_d_GW, Zn, O and H, at 450 eV, in a periodic amorphous cell of about 72 metal atoms, made self-consistent at the one k-point (¼, ¼, ¼). Each run begins with a rough one in PBEsol, which in a charged cell gives a BRMIX warning, as it starts from neutral atoms. Every run is a single point at a structure that r²SCAN relaxed in our DFT code, in a cell that a learned potential had quenched. A defect's structure is a minimum from a search about one site. It needn't be the lowest there, nor its charge the stable one. The cell has one defect for about 100 O, and a uniform background cancels any charge. Its O are matched to the perfect film's by the least movement, which also names any vacant site, and a distance from the defect is from the nearest of that site and its H. r²SCAN and LAK are meta-GGAs, and HSE06 is a screened hybrid. A quadrupole coupling, as NMR sees it, is C_Q = eQV_zz/h, where V_zz is the largest principal value in size of the electric field gradient at the nucleus, with the atoms at rest and no spin. η is that tensor's asymmetry, from 0 to 1, and near 1 the sign of C_Q means little. Q is 2.85783 for ²H, −25.58 for ¹⁷O, 772 for ¹¹⁵In, 107 for ⁷¹Ga and 122 for ⁶⁷Zn, in mb (Pyykkö, Mol. Phys. 116, 1328, 2018), the last good to 8%. The cores are frozen, so their polarisation is left out. The atoms described are any H, any hydroxyl's O, the nearest metal to any H on metal and, where electrons are trapped, the nearby metal or pair of metals whose spheres gain most s electrons in r²SCAN. Beside an H, those must also match the metals that hold the electrons in our DFT code. If that leaves no O or no metal, the most changed one is added, which is that within 4 Å whose 1s level the defect moves most, up or down. In, Ga and Zn count as bonded to O within 2.65, 2.35 and 2.5 Å, and to H within 2.45, 2.2 and 2.25, and H to O within 1.3.", "film's_making": "The film is modelled by 8 cubic, periodic and stoichiometric cells of 162 atoms, with no surface and no hydrogen of their own. A learned potential cooled each from a melt, at 10 K/ps from 1,900 to 700 K, at no pressure. r²SCAN relaxed the cells to zero pressure, though a cube keeps a shear stress of about 1 GPa, and aged them: it put a vacancy (neutral, and +2) or a proton at each O, or a hydride beside each metal atom, relaxed, undid that and relaxed again, and kept any form that was over 0.04 eV lower with no O–O or metal–metal bond. A wider search can still find lower ones. A sputtered or ALD film isn't made so, and its structure may differ.", "known_errors": "Against PySCF's r²SCAN with all electrons in 11 small molecules, the gradients at In, Ga and Zn were on average 10 to 12% too small with the usual potentials, and 2 to 4% with semicore ones, which free the next s and p shells. With either they were about 4% too small at O, and 3% too large at H. In four cells of amorphous InGaZnO₄, semicore potentials raised In's by 10%, Ga's by 9% and Zn's by 4%. No value here is corrected for that. In five defects' cells with the usual potentials, a cutoff of 600 eV or four k-points moved an element's in r²SCAN by under 1% on average. No larger cell was tried, and no second code has repeated a film.", "lab_check": "Against seven measured couplings of Zn, Ga and O in crystalline oxides and hydroxides, r²SCAN's median miss was 20%, which misses our bar of 15%, LAK's 20% and HSE06's 18%. r²SCAN's were 20 to 26% too small at three Ga, 43% at the one Zn, and up to 17% too large at three O. With semicore potentials, which we tried afterwards, its median miss was 18%. We found none at In or H, or in a film.", "series": "Quadrupole couplings: pairs of H in oxygen vacancies in amorphous Ga–Zn oxide (Ga:Zn = 1:1)", "cell": {"name": "cell 4, site 72", "atoms_with_no_defect": "Ga36 Zn36 O90", "side_Å": 12.64, "film's_density_g/cm³": 5.17}, "charge": "+2", "hydrogen_is": "one H on metal and a hydroxyl", "metals_about_the_vacant_site_in_the_perfect_film": "Ga2Zn", "atoms_within_4_Å_of_the_defect_or_described_below,_by_their_numbers_in_this_cell,_xyz_in_Å": "the vacant site: 0.25 0.20 -0.09; H 161: 0.00 0.00 0.00; H 162: -1.98 2.42 1.93; O 95: -1.99 2.46 2.89; Ga 19: 1.40 -0.52 0.95; Ga 13: -1.39 0.92 -0.62; Zn 39: 1.48 1.89 -1.02; O 120: -0.03 1.42 -2.06; O 98: -2.34 0.34 0.87; Ga 17: -2.74 1.01 3.71; Zn 62: -1.25 -1.03 1.77; O 124: 2.39 1.01 0.76; Ga 30: -0.50 3.79 3.30; O 129: -0.94 4.63 1.71; O 73: -1.73 2.75 -0.64; O 110: 0.54 -0.55 2.55; O 142: 2.03 -2.00 0.24; Ga 34: -4.20 0.71 1.06; O 145: 0.74 2.39 3.18; O 119: -4.58 2.33 0.35; O 130: -2.31 0.14 -2.06; O 138: -0.62 -2.82 1.20; O 127: -4.35 0.51 2.91; Ga 7: -3.49 3.28 -0.77; Ga 1: -0.84 0.26 -3.28; O 128: 1.24 3.42 0.12; Zn 42: 0.76 -3.31 -0.31; O 101: -1.62 4.90 4.36; O 85: -2.16 -0.76 3.52; Zn 68: 2.03 2.79 1.75; Zn 47: -2.21 6.06 2.03; Ga 3: 0.16 4.88 0.28; Zn 60: -2.63 3.58 5.37; O 74: -2.62 1.51 5.48; O 107: -4.64 3.24 4.44; Ga 15: 4.02 0.96 -0.19; O 106: 3.31 2.07 -1.54; O 159: -0.11 -3.32 -1.99; O 148: -2.78 -2.67 -0.68; O 121: -3.68 5.06 -0.44; Ga 0: -0.66 3.47 -2.17; Ga 9: 1.07 0.69 3.82", "nuclei": [{"nucleus": "²H of atom 161", "is": "an H on metal", "neighbours_(and_how_many_O_each_metal_has)": "Ga at 1.77 Å (4 O), Ga at 1.77 Å (3 O); nearest O at 2.50 and 2.52 Å", "C_Q_MHz": {"r²SCAN": 0.071, "LAK": 0.074, "HSE06": 0.075}, "η": {"r²SCAN": 0.11, "LAK": 0.11, "HSE06": 0.1}}, {"nucleus": "²H of atom 162", "is": "a hydroxyl's H", "neighbours_(and_how_many_O_each_metal_has)": "nearest O at 0.968 and 2.36 Å; its O has Ga at 1.83 Å (4 O), Ga at 2.04 Å (5 O)", "C_Q_MHz": {"r²SCAN": 0.289, "LAK": 0.29, "HSE06": 0.291}, "η": {"r²SCAN": 0.08, "LAK": 0.09, "HSE06": 0.08}}, {"nucleus": "¹⁷O of atom 95", "is": "a hydroxyl's O", "neighbours_(and_how_many_O_each_metal_has)": "Ga at 1.83 Å (4 O), Ga at 2.04 Å (5 O); H at 0.968 Å", "from_the_defect_Å": 0.97, "in_the_perfect_film": "Ga at 1.77 Å (4 O), Ga at 1.86 Å (5 O), Zn at 2.14 Å (6 O)", "moved_from_there_Å": 0.44, "in_the_perfect_film_in_r²SCAN": {"C_Q_MHz": -5.01, "η": 0.3}, "C_Q_MHz": {"r²SCAN": 7.52, "LAK": 7.26, "HSE06": 7.68}, "η": {"r²SCAN": 0.79, "LAK": 0.89, "HSE06": 0.76}}, {"nucleus": "⁷¹Ga of atom 13", "is": "the nearest metal to an H on metal", "neighbours": "O at 1.86, 1.86, 1.88 and 2.04 Å; H at 1.77 Å; nearest metal Ga at 2.79 Å", "from_the_defect_Å": 1.77, "in_the_perfect_film": "O at 1.84, 1.85, 1.85 and 1.89 Å; nearest metal Zn at 2.84 Å", "moved_from_there_Å": 0.08, "in_the_perfect_film_in_r²SCAN": {"C_Q_MHz": -10.2, "η": 0.08}, "C_Q_MHz": {"r²SCAN": 13.2, "LAK": 13.3, "HSE06": 13.9}, "η": {"r²SCAN": 0.84, "LAK": 0.84, "HSE06": 0.84}}], "other_atoms_within_4_Å": {"columns": "the atom (and its neighbours), its distance from the defect in Å, C_Q in MHz in the perfect film in r²SCAN, the same here in r²SCAN, LAK and HSE06, and η here in r²SCAN", "rows": ["Ga 19 (3 O and 1 H, was 4 O) 1.71 18.0 32.5 32.7 34.4 0.66", "Zn 39 (4 O) 2.28 -19.8 29.9 30.4 30.4 0.38", "O 120 (Ga3Zn, was Ga2Zn) 2.33 -4.47 -3.83 -3.58 -3.95 0.17", "O 98 (Ga2Zn) 2.36 4.62 4.57 4.27 4.74 0.30", "Ga 17 (4 O) 2.40 -26.1 17.0 17.0 17.7 0.55", "Zn 62 (4 O) 2.40 19.2 18.2 18.6 18.4 0.82", "O 124 (Ga2Zn2, was Ga2Zn) 2.44 3.71 -2.49 -2.33 -2.65 0.84", "Ga 30 (5 O) 2.45 12.7 -19.2 -19.6 -20.0 0.77", "O 129 (Ga2Zn) 2.45 5.21 4.78 4.51 4.90 0.35", "O 73 (Ga3) 2.60 5.08 4.47 4.21 4.61 0.42", "O 110 (Ga2Zn) 2.66 3.91 4.48 4.08 4.69 0.67", "O 142 (GaZn2) 2.85 3.80 -4.20 -3.87 -4.42 0.85", "Ga 34 (4 O) 2.93 16.7 20.4 20.3 21.1 0.69", "O 145 (Ga2Zn) 2.99 5.80 5.94 5.57 6.13 0.68", "O 119 (Ga2Zn) 3.04 -4.41 -4.34 -4.06 -4.54 0.91", "O 130 (Ga2Zn2) 3.10 3.00 -2.83 -2.68 -2.88 0.94", "O 138 (GaZn3) 3.13 1.70 1.94 1.89 1.97 0.78", "O 127 (Ga2Zn2) 3.20 -2.24 -2.52 -2.37 -2.63 0.69", "Ga 7 (4 O) 3.21 11.0 10.4 10.4 10.7 0.53", "Ga 1 (4 O) 3.36 19.1 23.9 23.9 24.6 0.41", "O 128 (GaZn2, was GaZn3) 3.38 3.71 4.68 4.33 4.86 0.38", "Zn 42 (4 O) 3.41 -34.3 -29.4 -29.6 -30.2 0.83", "O 101 (Ga2Zn2) 3.50 2.39 -2.94 -2.86 -3.04 0.46", "O 85 (Ga2Zn2) 3.56 2.05 2.02 1.92 2.12 0.54", "Zn 68 (4 O) 3.64 15.6 23.9 24.0 24.4 0.95", "Zn 47 (4 O) 3.65 12.6 13.8 14.0 13.9 0.57", "Ga 3 (4 O) 3.66 7.2 4.9 5.0 5.3 0.26", "Zn 60 (5 O, was 6 O) 3.69 15.8 17.3 17.6 17.6 0.12", "O 74 (Ga3Zn) 3.72 3.09 3.95 3.79 4.05 0.41", "O 107 (GaZn3) 3.75 -3.26 -2.92 -2.84 -3.00 0.40", "Ga 15 (4 O) 3.85 -18.6 -22.2 -22.3 -23.3 0.97", "O 106 (Ga2Zn2) 3.87 2.75 2.72 2.46 2.89 0.44", "O 159 (GaZn2) 3.87 5.11 5.16 4.64 5.38 0.43", "O 148 (Ga2Zn) 3.91 4.95 4.93 4.48 5.18 0.29", "O 121 (Ga2Zn) 3.94 5.82 5.85 5.50 6.04 0.27", "Ga 0 (5 O) 3.98 -17.2 -22.1 -22.4 -23.1 0.89", "Ga 9 (4 O) 3.98 9.5 -9.6 -9.6 -10.0 0.69"]}, "run_times": ["r²SCAN ground state, with core levels and field gradients, in VASP, 2 runs (162 to 163 atoms): 352 to 713 s each on 16 vCPUs (AMD EPYC).", "LAK ground state, with core levels and field gradients, in VASP (163 atoms): 521 s on 16 vCPUs (AMD EPYC).", "HSE06 ground state, with core levels and field gradients, in VASP (163 atoms): 2,504 s on 16 vCPUs (Intel Xeon)."]}